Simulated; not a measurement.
{"formula": "ZrS", "space_group": "P4/nmm", "property": "core-level shift in X-ray photoemission", "of": {"line": "Zr 3d", "reference": "zirconium, in space group 194"}, "method": {"name": "r²SCAN without spin–orbit coupling, with a core electron lifted to the Fermi level on one atom in a supercell of 32 atoms, and the valence electrons relaxed (ΔSCF). Our own script subtracts the reference crystal's result", "program": "VASP 6.6.1", "known_error": "In our tests on 43 lines of metals it missed the measured shifts by 0.3 eV on average, and Pd's and Pt's in intermetallics were about 0.6 too high."}, "notes": ["A positive shift is a higher binding energy than the reference's. The initial-state part is from the level's depth in the ground state, and the screening part is positive where the hole is screened less well than in the reference. Satellites, vibrations and surfaces are left out.", "The level's depth is from the crystal's own cell, and the screening part from two runs of the supercell with the same settings, with the hole and without. There the hole's atom is a species of its own, and the others may have softer PAW files.", "The reference was calculated at its measured structure."], "structure": {"origin_choice": 2, "cell": {"a": 3.602, "c": 5.552}, "sites": [["Zr", "2c", 0.25, 0.25, 0.1861], ["S", "2c", 0.25, 0.25, 0.7036]], "relaxed_in": "r²SCAN", "starting_structure": "a calculated one from the Materials Project"}, "values": {"binding_energy_from_the_fermi_level_eV": 179.61, "binding_energy_shift_eV": 0.81, "initial_state_part_eV": 0.99, "screening_part_eV": -0.18, "counted_from": "the Fermi level", "reference_counted_from": "the Fermi level"}, "ground_state": {"method": "r²SCAN", "program": "our DFT code", "energy_above_hull_meV_per_atom": 197, "magnetic_order": "none"}, "notes_on_the_results": {"notes": ["The remaining notes are on the crystal's structure and ground state.", "The crystal lies 197 meV per atom above another structure of this formula, one built by analogy with a form of HfS, in space group P-6m2."]}, "run_times": {"this_property": ["VASP, r²SCAN ground state with its core levels, 2 runs: 45 s (2 atoms, 5,733 k-points) and 54 s (4 atoms, 2,916 k-points) on 16 vCPUs (AMD EPYC).", "VASP, r²SCAN ΔSCF core-level binding energy from a ground state and a core-hole run, 2 runs: 4.0 min (32 atoms, 45 k-points) and 9.2 min (36 atoms, 48 k-points) on 16 vCPUs (AMD EPYC).", "Together these used 3.9 vCPU-hours.", "Its runs, timed or not, include those on its reference."]}}